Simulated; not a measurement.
{"formula": "BaPd2Sb2", "space_group": "I4/mmm", "property": "optical response and colour of a metal", "method": {"name": "r²SCAN+rVV10", "program": "dft", "known_error": "In our tests on 21 metals, its reflectance near 633 nm missed the measured one by 4 percentage points in the median, but by 19 to 28 in copper, TiN and AuAl₂, and in an earlier test by 38 in VN."}, "notes": ["The spectrum is that of independent particles, without local fields or spin–orbit coupling. The free electrons' damping isn't calculated, but taken as 0.1 eV. The transitions between bands are smeared by 0.1 eV, and their lifetimes, which would smooth peaks and dips, are left out.", "A reflectance is a flat surface's at normal incidence, and the colour is that of its mirror reflection in daylight. They and ε are means over polarisations. The film is free-standing and has that mean ε, and the sunlight is AM1.5G. The sphere is far smaller than the wavelength, and a value for a range is a mean over photon energy.", "The lowest plasmon is taken as the first energy at which ε₁ rises through zero with an ε₂ under 2, or under 5 if that zero is sharp. The strongest peak of energy loss can lie far higher. Over 8 eV ε₁ often grazes zero, so the plasmon can be many eV wide, and another zero could have counted. Its energy hasn't been tested against measurement."], "caution": "The crystal's structure or ground state is in some doubt; see the notes after the results.", "structure": {"cell": {"a": 4.715, "c": 11.056}, "sites": [["Ba", "2a", 0, 0, 0], ["Pd", "4d", 0, 0.5, 0.25], ["Sb", "4e", 0, 0, 0.3653]], "relaxed_in": "r²SCAN+rVV10", "starting_structure": "a calculated one from the Materials Project"}, "values": {"unscreened_plasma_energy_of_free_electrons_eV": 4.95, "least_unscreened_plasma_energy_over_polarisations_eV": 4.53, "polarisation_of_plasmon_and_onset": "along c", "lowest_plasmon_eV": 11.5, "interband_onset_eV": null, "reflectance_percent": {"450 nm": 42, "550 nm": 49, "633 nm": 47, "650 nm": 47}, "permittivity_at_633_nm": {"ε1": -0.22, "ε2": 13}, "interband_ε2": {"0.5 eV": 15, "0.75 eV": 11, "1 eV": 8.2, "1.25 eV": 9.1, "1.5 eV": 12, "2 eV": 13, "3 eV": 6.3, "5 eV": 7.0}, "plasmonic_quality_−ε1/ε2_at_633_nm": 0.02, "colour_CIELAB": {"L*": 75, "a*": -4, "b*": 6, "C*": 8}, "sunlight_absorbed_by_an_opaque_piece_percent": 48, "daylight_through_a_10_nm_film_percent": 37, "width_of_hyperbolic_range_eV": 0.0, "absorption_of_a_small_sphere_in_water_um2_per_um3": {"400 to 700 nm": 26, "700 to 1350 nm": 9.8}, "mean_interband_ε2_from_800_to_2500_nm": 10}, "ground_state": {"method": "r²SCAN+rVV10", "program": "dft", "energy_above_hull_meV_per_atom": 12, "magnetic_order": "none"}, "notes_on_the_results": {"notes": ["The free electrons' plasma energy is 4.95 eV (4.5 across c and 5.7 along c). The plasmon is given for light polarised along c, where the crystal conducts best. That polarisation's ε₁ first rises through zero at 3.13 eV, but with an ε₂ of 2.7 that is too damped to count as a plasmon. With such a loss a zero counts only if its width is under a fifth of its energy, and this one's width is 0.64 eV. The lowest zero that is sharp, or has little loss, is the plasmon at 11.50 eV.", "Up to 8 eV, the mean ε₂ of the transitions between bands has local peaks of 14 at 1.8 eV and 8.0 at 4.2 eV. For light polarised along c, the ε₂ of the transitions between bands is already over 1 at 0.3 eV, the lowest energy that is looked at, so no onset is given. A clear window, in which it stays under 1 just above the plasmon, is looked for only where the plasmon lies under 5 eV.", "At 633 nm, by axis, ε is 3.4 + 12i across c and −7.5 + 16i along c. Depending on the polarisation, it reflects 41% across c and 61% along c, a contrast of 21 points by the unrounded values.", "Between 0.5 and 5 eV, a small sphere of it in water absorbs with its most prominent peak at 2.84 eV, where its cross-section for each volume is 45 μm² per μm³ and ε is −2.6 + 3.3i for the polarisation that absorbs most. The sphere's plasmon needs ε₁ near −3.5 and a small ε₂.", "From 1.27 eV to 3.12 eV, ε₁ is negative for one polarisation and positive for another, and that is the widest of several such stretches. But to count as hyperbolic it has to be larger in size than ε₂ in both, and no such range is 0.05 eV wide. Within that stretch it comes nearest at 2.16 eV, where ε is 3.8 + 12i across c and −8.4 + 11i along c.", "The remaining notes are on the crystal's structure and ground state.", "The crystal lies 12 meV per atom above another structure of this formula, one from the Materials Project in space group P4/nmm."]}, "run_times": {"this_property": ["r²SCAN+rVV10 single point with independent-particle optics (5 atoms, 512 k-points, 50 empty bands): 7.2 min on 4 vCPUs (AMD EPYC)."]}}